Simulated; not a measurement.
{"formula": "Ga2TiO5", "space_group": "Cmcm", "property": "band gap", "method": {"name": "HSE06, without phonons or spin–orbit coupling, but for the values that name the coupling", "program": "dft"}, "notes": ["HSE06's band edges were sought on its k-mesh, at points where the ground state's bands lie at or near their edges, and where its own levels pointed to a narrower gap. So a place that symmetry doesn't fix is usually taken from those bands, and is only rough.", "Coordinates of k are in the reciprocal axes of the conventional cell."], "structure": {"cell": {"a": 3.618, "b": 9.808, "c": 9.999}, "sites": [["Ga", "8f", 0, 0.1375, 0.0577], ["Ti", "4c", 0, 0.8217, 0.25], ["O", "4c", 0, 0.2507, 0.25], ["O", "8f", 0, 0.0459, 0.6186], ["O", "8f", 0, 0.3076, 0.5751]], "relaxed_in": "r²SCAN", "starting_structure": "a calculated one from the Materials Project"}, "values": {"band_gap_eV": 4.63, "gap_type": "indirect", "valence_top_at": "near k = (0.44, 0.68, 0)", "conduction_bottom_at": "Γ", "least_direct_gap_eV": 4.72, "least_direct_gap_at": "Γ", "band_gap_with_spin_orbit_eV": 4.63}, "ground_state": {"method": "r²SCAN", "program": "dft", "energy_above_hull_meV_per_atom": 43, "band_gap_eV": 3.39, "magnetic_order": "none"}, "notes_on_the_results": {"notes": ["Spin–orbit coupling doesn't change the gap in r²SCAN on this structure, and so is taken not to change HSE06's."], "on_the_method": {"known_error": "In our tests on 35 oxides of early transition metals to which it gave over 4 eV, HSE06's gap was always wider than the measured one, mostly an edge of absorption, by 1.0 eV on average."}}, "run_times": {"this_property": ["HSE06 single point with band energies (16 atoms, 30 k-points, bands at 6 k-points): 16 s on 16 vCPUs (AMD EPYC).", "r²SCAN+SOC single point with band energies (16 atoms, 80 k-points, with a search for the band edges over many further k-points): 16 s on 16 vCPUs (AMD EPYC).", "Together these used 8.5 vCPU-minutes.", "Of these, the runs added for a study of the band edges with spin–orbit coupling (methods run: r²SCAN+SOC) used 4.3 vCPU-minutes.", "A calculation may also rest on runs that weren't added for it."]}}